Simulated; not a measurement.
{"formula": "Zr2S3", "space_group": "P-31c", "property": "plasma frequency and Fermi velocity", "method": {"name": "r²SCAN", "program": "The DFT code and BoltzTraP2 26.3.1", "known_error": "In our tests on 28 metals, its plasma frequencies missed the measured ones by 13% in the median and were mostly too high, most of all in the magnets Fe and FeSn, at 1.7 and 2.6 times the measured."}, "notes": ["BoltzTraP2 interpolated the bands from 72 irreducible k-points. The sums over the Fermi surface are at 300 K, without spin–orbit coupling. The plasma frequency is Drude's, unscreened. All electrons are taken to have one mean free path λ, which isn't calculated. Correlations that make electrons heavier are left out."], "structure": {"cell": {"a": 6.267, "c": 12.401}, "sites": [["Zr", "2b", 0, 0, 0], ["Zr", "2c", "1/3", "2/3", 0.25], ["Zr", "4f", "1/3", "2/3", 0.5031], ["S", "12i", 0.0026, 0.3316, 0.1257]], "relaxed_in": "r²SCAN", "starting_structure": "a calculated one from the Open Quantum Materials Database"}, "values": {"plasma_frequency_eV": 2.86, "rms_fermi_velocity_1e5_m_per_s": 4.06, "resistivity_times_mean_free_path_1e-16_ohm_m2": 25.0, "lowest_plasma_frequency_eV": 1.48, "highest_plasma_frequency_eV": 3.34, "resistivity_times_mean_free_path_along_best_axis_1e-16_ohm_m2": 18.5, "resistivity_times_mean_free_path_along_worst_axis_1e-16_ohm_m2": 86.7}, "ground_state": {"method": "r²SCAN", "program": "dft", "energy_above_hull_meV_per_atom": 46, "magnetic_order": "none"}, "notes_on_the_results": {"notes": ["The plasma frequency is 3.34 eV in the ab plane and 1.48 along c, with a root mean square of 2.86. On their own k-mesh, these sums have 0.40 states per eV and atom at the Fermi level.", "The resistivity times λ is 18.5 × 10⁻¹⁶ Ω m² in the ab plane and 86.7 along c, with a harmonic mean of 25.0.", "The remaining notes are on the crystal's structure and ground state.", "The crystal lies 46 meV per atom above another structure of this formula, one built by analogy with a form of Zr₂Se₃, in space group C2/m."]}, "run_times": {"this_property": ["r²SCAN single point with band energies, 3 runs (20 atoms, 150 k-points): from 9 s (bands at 35 k-points) to 66 s (bands at 320 k-points) on 16 vCPUs (AMD EPYC), summing to 85 s.", "BoltzTraP2, band interpolation and Boltzmann transport, 2 runs (20 atoms, 7 bands): 2 s (35 irreducible k-points) and 2 s (72 irreducible k-points) on 4 vCPUs (AMD EPYC).", "Together these used 23 vCPU-minutes."]}}